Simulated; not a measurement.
{"formula": "Cu2GeTe3", "space_group": "Fdd2", "property": "relaxed structure and formation energy", "method": {"name": "r²SCAN+rVV10", "program": "dft"}, "notes": ["A learned potential took the relaxation's first steps, and DFT finished it. No distortion of lower symmetry was looked for, except any that an order of spins or orbitals brings, so the crystal may be unstable against one.", "The values with spin–orbit coupling rest on a further run, with no atom moved. All the others leave it out.", "The hull is built from a list of measured and predicted phases of these elements, in the same method. Most of those were relaxed by a learned potential and then loosely by DFT, which in a few left the potential's cell as it was.", "In our tests the cohesive energies of 22 transition metals missed by 0.4 eV per atom on average, and a compound carries its elements' errors in proportion.", "A label such as Cu1 counts that element's sites, in the structure's order.", "The formation energy is relative to fcc Cu, diamond Ge and trigonal Te.", "The relaxed crystal is itself among the listed phases, one from the Materials Project.", "r²SCAN+rVV10 puts Cu's and Ag's filled d levels too high, so such a compound's gap is typically 0.6 to 1.1 eV too narrow, and can close."], "caution": "Some of these results are doubtful; see the notes after them.", "structure": {"cell": {"a": 8.427, "b": 25.269, "c": 11.893}, "sites": [["Cu", "8a", 0, 0, 0], ["Cu", "8a", 0, 0, 0.4954], ["Cu", "16b", 0.0085, 0.168, 0.4931], ["Ge", "16b", 0.0129, 0.3326, 0.4944], ["Te", "16b", 0.0025, 0.2511, 0.8662], ["Te", "16b", 0.0077, 0.4164, 0.8781], ["Te", "16b", 0.0079, 0.0799, 0.8668]], "relaxed_in": "r²SCAN+rVV10", "before_relaxation": {"source": "a calculated one from the Materials Project", "space_group": "Fdd2", "cell": {"a": 8.553, "b": 25.61, "c": 12.078}, "sites": [["Cu", "8a", 0, 0, 0], ["Cu", "8a", 0, 0, 0.4945], ["Cu", "16b", 0.0058, 0.1667, 0.4924], ["Ge", "16b", 0.0093, 0.3319, 0.4945], ["Te", "16b", 0.0031, 0.252, 0.8656], ["Te", "16b", 0.0084, 0.4168, 0.8757], ["Te", "16b", 0.0109, 0.0797, 0.8684]]}}, "values": {"formation_energy_eV_per_atom": -0.093, "energy_above_hull_meV_per_atom": 19, "cohesive_energy_eV_per_atom": 3.4, "band_gap_eV": 0.0, "states_at_fermi_level_per_eV_per_atom": 0.07, "unenhanced_sommerfeld_coefficient_mJ_per_K2_per_mol_of_atoms": 0.17, "density_g_per_cm3": 6.11, "volume_Å3_per_atom": 26.38, "magnetic_order": "none", "formation_energy_with_spin_orbit_eV_per_atom": -0.088, "band_gap_with_spin_orbit_eV": 0.0, "states_at_fermi_level_with_spin_orbit_per_eV_per_atom": 0.1, "dimensions_of_bonding": 3, "is_polar": true, "nearest_neighbours_Å": {"Cu–Te": 2.53, "Ge–Te": 2.6}, "neighbours": {"Cu1, Cu2 and Cu3": "4 Te at 2.53 to 2.57 Å [CuTe₄ tetrahedron, angles 104 to 115°]", "Ge": "4 Te at 2.60 to 2.71 Å [GeTe₄ tetrahedron, angles 105 to 114°]", "Te1 and Te2": "3 Cu at 2.53 to 2.54 Å and 1 Ge at 2.60 to 2.61 Å", "Te3": "2 Cu at 2.57 Å and 2 Ge at 2.69 and 2.71 Å"}, "lowest_mixture_of_other_formulas": [{"formula": "Cu3GeTe4", "space_group": "I-42m", "share_of_atoms": 0.889, "formation_energy_eV_per_atom": -0.117, "structure_is_by_analogy": true}, {"formula": "GeTe", "space_group": "R-3m", "share_of_atoms": 0.111, "formation_energy_eV_per_atom": -0.069, "structure_is_from": "Alexandria"}], "energy_above_that_mixture_meV_per_atom": 19}, "measured": ["Measured on Cu2GeTe3 (phase not stated): density 6.13 g/cm³ (300 K).", "Measured on Cu2GeTe3 (tetragonal): density 5.95 g/cm³.", "Measured on Cu2GeTe3 (cubic, F-43m): density 6.11 g/cm³ (X-ray density from measured cell).", "Measured on Cu2GeTe3 (phase not stated): formation enthalpy -92 kJ/mol (298 K, EMF).", "Measured on Cu2GeTe3 (phase not stated): formation enthalpy -92 kJ/mol, or -0.159 eV/atom (298 K, EMF)."], "notes_on_the_results": {"notes": ["The states at the Fermi level are averaged over about 0.1 eV. Its bands overlap so little that this average may be what gives it most of them, so they and the Sommerfeld coefficient are only rough.", "Through its 4 Te, Cu1 shares corners with 6 Cu (Cu–Te–Cu 108 to 113°) and 6 Ge. Through its 4 Te, Cu2 shares corners with 8 Cu (Cu–Te–Cu 111 to 114°) and 4 Ge. Through its 4 Te, Cu3 shares corners with 7 Cu (Cu–Te–Cu 108 to 114°) and 5 Ge. Through its 4 Te, Ge shares corners with 10 Cu and 2 Ge (Ge–Te–Ge 103°).", "Another structure of this formula, one from the Materials Project in space group Imm2, lies 4 meV per atom below the crystal, which counts as a tie, and has nearly the same volume.", "No lower state came from starting with parallel spins.", "It has no gap, as the valence and conduction bands overlap, by at least 0.14 eV.", "With spin–orbit coupling it has no gap, as the valence and conduction bands overlap by at least 0.21 eV. Without it there is none, as they overlap by at least 0.14 eV. The two overlaps come from different k-points, so a change in them needn't all be the coupling's."], "on_the_method": {"known_error": "On compounds with a large volume per atom in our tests, it missed measured formation enthalpies by 0.06 eV per atom and volumes by 1.7% on average. Its competing phases and elements may have used any of our builds. Put on one zero, their energies agreed within 0.13 meV per atom in nine of ten, but about one magnetic run in fifty ended in another state."}}, "run_times": {"relaxation_and_ground_state": ["The learned potential PET-MAD, first guess at the structure, which DFT may not use (24 atoms): 12 s on 4 vCPUs (Intel Xeon).", "r²SCAN+rVV10 single point, 5 runs (24 atoms): from 21 s (48 k-points, light settings) to 69 s (48 k-points, spin-polarised, light settings) on 16 vCPUs (Intel Xeon), summing to 3.7 min.", "r²SCAN+rVV10 relaxation (24 atoms, 75 k-points, 6 steps): 72 s on 16 vCPUs (Intel Xeon).", "r²SCAN+rVV10 single point with band energies, 3 runs (24 atoms, 96 k-points): from 56 s (bands at 9 k-points) to 3.0 min (bands at 91 k-points) on 16 vCPUs (Intel Xeon), summing to 5.2 min.", "r²SCAN+rVV10 single point with density of states (24 atoms, 32 k-points, 256-point k-mesh for the density of states): 65 s on 16 vCPUs (Intel Xeon).", "r²SCAN+rVV10+SOC single point with density of states (24 atoms, 32 k-points, 256-point k-mesh for the density of states): 4.8 min on 16 vCPUs (Intel Xeon).", "r²SCAN+rVV10+SOC single point with band energies (24 atoms, 32 k-points, bands at 10 k-points): 2.2 min on 16 vCPUs (Intel Xeon).", "Together these used 4.9 vCPU-hours."]}}